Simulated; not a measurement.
{"material": "amorphous SiO₂/largely crystalline HfO₂ with an oxide layer of 75% Na and 25% Tb", "family": "dipole layers between amorphous silica and largely crystalline hafnia", "design": {"dopant": "Na", "codopant": "Tb", "share": 25}, "added_cations_1e14_per_cm2": {"Na": 5.44, "Tb": 1.81}, "method": "Learned potentials made this structure. NEP89 quenched the two films, and PET-MAD relaxed them, and then, with every mass set to 25 u, melted the middle of the stack at 5000 K, held it at 3200 K for 4.5 ps, cooled it to 1400 K in 9 ps and then to 100 K, and relaxed it. r²SCAN in our DFT code at 500 eV (PAW, Γ point, dipole correction) then relaxed it for up to 12 steps, towards 0.12 eV/Å. Atoms tagged 0 stayed where the potentials put them, and those tagged 2 moved as one body. The undoped stacks' and crystalline oxides' values were calculated beforehand in our DFT code, with the same PAW files. A threshold shift is the vacuum step of a blank, which is the same stack with a layer of HfO₂, less this stack's. The learned potential is poor for open 4f shells, so it melted Y in place of Tb, and only the DFT relaxation tells the two apart. There Tb is trivalent, with its 4f electrons held in the core, so their levels are left out of the gap.", "check_against_measurements": "This method missed its check: for six elements, differences between mean shifts were 0.32 V off, where 0.25 was allowed and predicting no change gives 0.44. That supports a large change's direction, and not its size. The other quantities are unchecked. No measured shift was compared for Na. No measured shift was compared for Tb.", "limits": "There is no silicon channel, gate metal or fixed charge, and the layer was put at the interface by hand. The potentials have no explicit long-range electrostatics. PET-MAD's energies favour large dipoles more than r²SCAN's do, so it probably exaggerates differences between layers. The slab's free faces can set its gap. The melt's height is fixed by an assumed volume for each oxide, which the added thickness mostly repeats.", "note": "This is one small glass. Its step scatters from glass to glass by 0.6 to 1.2 V, depending on the layer, so only the mean of many is a prediction. A state's shares are as our DFT code divides it among the atoms, and another division would give other shares.", "caution": "Some of these results are doubtful; see the notes after them.", "zero_of_the_shifts": "The blank only adds HfO₂ to HfO₂, which should shift nothing, yet its vacuum step lies 0.26 ± 0.05 V from that of the stack with no layer, for an unknown cause. So the zero of these shifts is unsure by about that much, and those from the blank were mostly more negative than the measured ones.", "threshold_shift_of_all_cells_V": {"mean": -1.317, "standard_error": 0.083, "cells": 126, "mean_from_the_stack_with_no_layer": -1.059}, "r2SCAN": {"vacuum_step_hafnia_less_silica_eV": -0.276, "slab_gap_eV": 3.942, "highest_filled_state_shares": {"O": 0.95, "Si": 0.0, "Hf": 0.02, "Na": 0.01, "Tb": 0.02}, "lowest_empty_state_shares": {"O": 0.64, "Si": 0.17, "Hf": 0.04, "Na": 0.13, "Tb": 0.02}, "threshold_shift_V": -0.827, "largest_force_left_eV_per_angstrom": 0.101, "dopants": {"Na": {"effective_coordination_number": 3.74, "oxygen_bond_angstrom": 2.359, "share_of_its_oxygens_on_Si": 0.47, "share_of_its_oxygens_on_Hf": 0.58}, "Tb": {"effective_coordination_number": 4.88, "oxygen_bond_angstrom": 2.25, "share_of_its_oxygens_on_Si": 0.2, "share_of_its_oxygens_on_Hf": 0.8}}, "Si_O_Si_bridges": 45, "oxygens_on_one_Si": 6, "O_O_bonds": 0}, "structure_from_the_learned_potentials": {"cell_angstrom": [10.5, 10.5, 28.0], "elements": "O Si O Si O O Si Si O Si O Si O O O O Si O O O O Si Si O O O Si O O O O O Si O O O O Si O O O O Si O O Si Si Si O O O Si O O Si O O O O O O Si Si O O O O O Si Si Si Si O O O O O Hf O Hf O Hf O O O O Hf O O O Hf O O O Hf Hf O O O O O Hf O O O Hf O O O O O Hf Hf Hf Hf Hf Hf O O Hf O O O O Hf Hf O Hf O O Hf O Hf O O O O Hf Hf Hf O O O O Na Na O Na Na O Na Na O Tb O O Tb O", "tags": "11000111100000111010100001100110101010001001010000001100100111111111110012121112111122121221121111122122122212211212212221221212222211112212121111111111111111", "positions_angstrom": [[1.794, 10.091, 12.868], [6.863, 2.286, 11.022], [5.775, 4.204, 5.343], [0.482, 7.724, 5.986], [7.397, 4.171, 7.353], [2.913, 3.527, 9.677], [5.496, 10.348, 10.61], [4.264, 8.034, 11.689], [6.659, 3.41, 12.172], [7.151, 4.893, 5.906], [1.87, 5.605, 8.221], [2.647, 4.184, 8.232], [4.549, 8.046, 6.244], [10.038, 4.964, 7.217], [6.99, 2.661, 9.454], [4.266, 4.365, 11.81], [6.244, 6.611, 9.64], [0.224, 9.252, 5.442], [7.578, 7.6, 9.516], [6.677, 8.81, 7.357], [5.581, 1.333, 11.192], [1.114, 0.074, 5.894], [10.056, 5.0, 5.586], [2.691, 8.866, 8.147], [0.391, 0.531, 7.262], [1.616, 4.612, 11.589], [2.905, 3.642, 11.287], [0.072, 7.45, 7.562], [1.223, 1.496, 5.113], [10.373, 5.847, 9.797], [0.243, 1.393, 11.971], [8.544, 4.627, 5.082], [2.898, 9.501, 9.617], [0.797, 4.043, 5.106], [2.703, 2.112, 11.916], [3.434, 2.932, 5.397], [6.886, 10.058, 9.803], [5.918, 7.465, 6.875], [4.088, 4.281, 7.496], [10.306, 6.548, 5.104], [3.837, 7.255, 12.976], [8.363, 1.619, 7.447], [0.286, 5.98, 8.242], [9.78, 3.562, 10.863], [2.669, 10.062, 5.948], [5.861, 4.838, 11.939], [9.507, 0.617, 8.07], [7.537, 9.067, 8.702], [5.611, 6.534, 8.167], [2.092, 7.518, 5.934], [8.942, 9.605, 8.174], [4.738, 3.371, 6.3], [8.214, 1.541, 11.508], [9.874, 1.25, 9.506], [7.131, 2.637, 7.837], [1.788, 3.089, 7.359], [10.018, 5.882, 12.385], [5.706, 2.26, 7.07], [6.842, 6.506, 5.938], [6.31, 5.889, 13.01], [4.348, 10.207, 9.495], [9.661, 1.954, 10.927], [1.262, 9.418, 14.327], [6.512, 5.236, 10.429], [5.169, 7.3, 10.588], [2.906, 8.346, 10.774], [5.117, 9.424, 11.889], [1.898, 0.123, 10.262], [1.724, 0.776, 11.758], [0.029, 4.967, 11.204], [1.808, 2.898, 5.722], [3.081, 8.616, 6.582], [9.069, 7.991, 18.225], [2.037, 9.17, 22.914], [0.649, 2.97, 17.413], [5.538, 9.168, 22.91], [5.482, 5.702, 19.237], [0.201, 6.914, 18.779], [3.813, 8.376, 16.651], [3.788, 2.77, 22.476], [5.743, 8.15, 18.383], [4.024, 1.626, 18.862], [5.561, 0.369, 19.325], [3.916, 5.77, 17.171], [3.79, 4.24, 21.085], [7.29, 4.238, 21.094], [5.513, 4.274, 17.513], [2.046, 6.727, 22.859], [2.003, 5.547, 19.159], [0.287, 4.243, 21.098], [7.287, 2.766, 22.481], [0.192, 10.415, 17.315], [7.225, 2.96, 17.21], [9.037, 6.726, 22.866], [3.976, 7.128, 18.608], [0.092, 1.407, 18.738], [10.166, 9.371, 14.592], [7.293, 5.583, 17.34], [3.533, 3.171, 17.587], [2.041, 3.918, 22.906], [7.292, 1.513, 20.895], [5.736, 9.749, 16.58], [3.796, 6.768, 20.9], [0.28, 1.517, 20.9], [7.237, 8.707, 15.726], [5.54, 5.357, 21.382], [0.285, 9.488, 21.1], [7.29, 6.766, 20.904], [2.108, 4.972, 15.391], [3.786, 9.488, 21.094], [9.036, 3.917, 22.914], [8.99, 4.26, 17.414], [1.994, 4.51, 17.307], [3.789, 8.019, 22.487], [2.244, 9.784, 17.308], [0.287, 8.021, 22.494], [9.038, 5.358, 21.39], [2.058, 0.595, 19.115], [5.539, 1.474, 22.846], [7.288, 8.018, 22.49], [3.786, 1.513, 20.894], [9.007, 0.339, 19.361], [7.29, 9.485, 21.096], [5.539, 6.724, 22.86], [8.909, 9.88, 16.132], [0.286, 2.77, 22.484], [9.059, 2.785, 18.851], [5.539, 0.102, 21.377], [0.29, 6.769, 20.908], [9.036, 9.169, 22.918], [2.036, 0.105, 21.383], [5.535, 3.916, 22.907], [7.375, 6.996, 18.77], [3.922, 0.38, 17.301], [8.729, 1.084, 15.297], [9.057, 5.604, 19.295], [2.036, 1.478, 22.851], [9.036, 0.106, 21.384], [7.315, 1.579, 18.803], [2.041, 5.359, 21.384], [2.04, 10.377, 15.385], [9.034, 1.475, 22.857], [5.611, 2.876, 19.037], [5.698, 0.745, 15.308], [0.034, 5.816, 14.735], [3.739, 1.841, 15.432], [1.697, 7.862, 14.463], [8.107, 6.999, 12.085], [7.102, 5.941, 15.073], [8.919, 4.06, 15.455], [0.024, 2.355, 15.104], [1.555, 7.138, 12.255], [5.504, 4.025, 15.553], [7.079, 2.488, 15.061], [0.139, 5.671, 17.212], [7.346, 0.118, 17.424], [3.424, 6.683, 15.062], [1.945, 8.104, 18.478]]}, "structure_after_r2SCAN": {"cell_angstrom": [10.5, 10.5, 28.0], "elements": "O Si O Si O O Si Si O Si O Si O O O O Si O O O O Si Si O O O Si O O O O O Si O O O O Si O O O O Si O O Si Si Si O O O Si O O Si O O O O O O Si Si O O O O O Si Si Si Si O O O O O Hf O Hf O Hf O O O O Hf O O O Hf O O O Hf Hf O O O O O Hf O O O Hf O O O O O Hf Hf Hf Hf Hf Hf O O Hf O O O O Hf Hf O Hf O O Hf O Hf O O O O Hf Hf Hf O O O O Na Na O Na Na O Na Na O Tb O O Tb O", "tags": "11000111100000111010100001100110101010001001010000001100100111111111110012121112111122121221121111122122122212211212212221221212222211112212121111111111111111", "positions_angstrom": [[1.75, 10.152, 12.693], [6.872, 2.348, 11.03], [5.775, 4.204, 5.343], [0.482, 7.724, 5.986], [7.397, 4.171, 7.353], [2.929, 3.546, 9.671], [5.511, 10.407, 10.578], [4.254, 8.104, 11.601], [6.654, 3.494, 12.166], [7.151, 4.893, 5.906], [1.87, 5.605, 8.221], [2.647, 4.184, 8.232], [4.549, 8.046, 6.244], [10.038, 4.964, 7.217], [7.002, 2.688, 9.449], [4.274, 4.448, 11.783], [6.247, 6.637, 9.625], [0.224, 9.252, 5.442], [7.594, 7.605, 9.505], [6.677, 8.81, 7.357], [5.601, 1.386, 11.172], [1.114, 0.074, 5.894], [10.056, 5.0, 5.586], [2.691, 8.866, 8.147], [0.391, 0.531, 7.262], [1.61, 4.65, 11.554], [2.919, 3.71, 11.277], [0.072, 7.45, 7.562], [1.223, 1.496, 5.113], [10.362, 5.904, 9.78], [0.291, 1.548, 11.895], [8.544, 4.627, 5.082], [2.913, 9.606, 9.565], [0.797, 4.043, 5.106], [2.752, 2.19, 11.905], [3.434, 2.932, 5.397], [6.904, 10.079, 9.792], [5.918, 7.465, 6.875], [4.088, 4.281, 7.496], [10.306, 6.548, 5.104], [3.809, 7.29, 12.845], [8.363, 1.619, 7.447], [0.286, 5.98, 8.242], [9.742, 3.661, 10.818], [2.669, 10.062, 5.948], [5.866, 4.926, 11.888], [9.507, 0.617, 8.07], [7.537, 9.067, 8.702], [5.611, 6.534, 8.167], [2.092, 7.518, 5.934], [8.942, 9.605, 8.174], [4.738, 3.371, 6.3], [8.231, 1.625, 11.509], [9.856, 1.287, 9.491], [7.131, 2.637, 7.837], [1.788, 3.089, 7.359], [10.05, 6.009, 12.335], [5.706, 2.26, 7.07], [6.842, 6.506, 5.938], [6.382, 6.051, 12.841], [4.38, 10.278, 9.438], [9.659, 2.049, 10.892], [1.191, 9.675, 14.205], [6.467, 5.236, 10.352], [5.16, 7.386, 10.495], [2.9, 8.459, 10.716], [5.112, 9.479, 11.843], [1.937, 0.273, 10.152], [1.747, 0.893, 11.667], [0.034, 5.042, 11.19], [1.808, 2.898, 5.722], [3.081, 8.616, 6.582], [9.056, 8.543, 17.911], [2.015, 9.781, 22.694], [0.651, 3.47, 17.239], [5.516, 9.779, 22.69], [5.498, 6.28, 19.027], [0.19, 7.464, 18.552], [3.807, 8.881, 16.48], [3.766, 3.382, 22.256], [5.729, 8.712, 18.192], [3.997, 2.158, 18.643], [5.536, 0.923, 19.098], [3.868, 6.273, 17.067], [3.768, 4.851, 20.865], [7.268, 4.85, 20.874], [5.495, 4.808, 17.333], [2.024, 7.338, 22.638], [1.937, 6.11, 18.976], [0.265, 4.854, 20.877], [7.265, 3.377, 22.26], [0.18, 10.961, 17.11], [7.198, 3.49, 17.004], [9.015, 7.337, 22.645], [3.968, 7.703, 18.428], [0.076, 1.941, 18.536], [10.1, 9.656, 14.471], [7.271, 6.124, 17.12], [3.519, 3.703, 17.412], [2.019, 4.53, 22.686], [7.27, 2.125, 20.674], [5.692, 10.264, 16.348], [3.774, 7.38, 20.68], [0.258, 2.128, 20.679], [7.17, 9.168, 15.535], [5.518, 5.969, 21.162], [0.263, 10.1, 20.88], [7.268, 7.378, 20.683], [2.121, 5.345, 15.244], [3.764, 10.1, 20.873], [9.014, 4.529, 22.694], [8.954, 4.801, 17.226], [1.965, 5.003, 17.167], [3.767, 8.631, 22.266], [2.222, 10.317, 17.103], [0.265, 8.633, 22.273], [9.016, 5.97, 21.17], [2.046, 1.141, 18.91], [5.517, 2.086, 22.626], [7.266, 8.63, 22.27], [3.764, 2.125, 20.674], [8.974, 0.892, 19.133], [7.268, 10.097, 20.875], [5.517, 7.336, 22.639], [8.867, 10.309, 15.993], [0.264, 3.382, 22.264], [9.037, 3.33, 18.631], [5.517, 0.713, 21.157], [0.268, 7.38, 20.688], [9.014, 9.781, 22.698], [2.014, 0.717, 21.162], [5.513, 4.528, 22.686], [7.358, 7.56, 18.538], [3.881, 0.932, 17.05], [8.731, 1.505, 15.111], [9.028, 6.2, 19.071], [2.014, 2.09, 22.63], [9.014, 0.717, 21.163], [7.288, 2.112, 18.578], [2.019, 5.97, 21.164], [1.97, 10.734, 15.154], [9.012, 2.087, 22.637], [5.593, 3.418, 18.833], [5.681, 1.247, 15.061], [0.054, 6.157, 14.62], [3.775, 2.452, 15.205], [1.653, 8.139, 14.396], [8.18, 7.154, 11.967], [7.112, 6.432, 14.895], [8.932, 4.535, 15.28], [0.054, 2.748, 15.053], [1.512, 7.354, 12.221], [5.454, 4.57, 15.369], [7.102, 2.97, 14.851], [0.127, 6.185, 17.01], [7.295, 0.626, 17.208], [3.446, 7.044, 14.977], [1.92, 8.653, 18.274]]}, "notes_on_the_results": {"known_limit": "Where our DFT code holds a lanthanide's 4f shell in the core, it uses pslibrary's PAW files with an added f projector. That projector was set by agreement with VASP, so a repeat in VASP isn't wholly independent. "}, "run_times": ["melt and quench of 2 cells with the learned potential PET-MAD, 64 runs (158 atoms): 2,491 to 6,196 s each on 4 vCPUs (AMD EPYC, Intel Xeon).", "r²SCAN relaxation in our DFT code, 127 runs (158 atoms): 100 to 1,220 s each on 16 vCPUs (AMD EPYC, Intel Xeon).", "HSE06 single point in our DFT code, 4 runs (158 atoms): 748 to 918 s each on 16 vCPUs (Intel Xeon)."]}